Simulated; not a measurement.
{"formula": "K5CdF8", "space_group": "I-4", "property": "plasma frequency and Fermi velocity", "method": {"name": "r²SCAN", "program": "The DFT code and BoltzTraP2 26.3.1", "known_error": "In our tests on 28 metals, its plasma frequencies missed the measured ones by 13% in the median and were mostly too high, most of all in the magnets Fe and FeSn, at 1.7 and 2.6 times the measured."}, "notes": ["BoltzTraP2 interpolated the bands from 376 irreducible k-points. The sums over the Fermi surface are at 300 K, without spin–orbit coupling. The plasma frequency is Drude's, unscreened. All electrons are taken to have one mean free path λ, which isn't calculated. Correlations that make electrons heavier are left out.", "These are the figures of the magnetic order that is given, and can change much with that order.", "The remaining notes are on the crystal's structure and ground state.", "r²SCAN can give a metal moments that are too large, or that the real one lacks, and can choose the wrong order."], "caution": "Some of these results are doubtful; see the notes after them.", "structure": {"cell": {"a": 7.589, "c": 7.732}, "sites": [["K", "2a", 0, 0, 0], ["K", "8g", 0.1173, 0.2413, 0.6339], ["Cd", "2c", 0, 0.5, 0.25], ["F", "8g", 0.0618, 0.3468, 0.9731], ["F", "8g", 0.0771, 0.2108, 0.2961]], "relaxed_in": "r²SCAN", "starting_structure": "a calculated one from the Alexandria database"}, "values": {"plasma_frequency_eV": 0.43, "rms_fermi_velocity_1e5_m_per_s": 0.33, "resistivity_times_mean_free_path_1e-16_ohm_m2": 92.8, "lowest_plasma_frequency_eV": 0.18, "highest_plasma_frequency_eV": 0.51, "resistivity_times_mean_free_path_along_best_axis_1e-16_ohm_m2": 66.9, "resistivity_times_mean_free_path_along_worst_axis_1e-16_ohm_m2": 409, "spin_polarisation_of_current_percent": -100}, "ground_state": {"method": "r²SCAN", "program": "dft", "energy_above_hull_meV_per_atom": 43, "magnetic_order": "ferromagnetic", "kind_of_order_is_decided_in_this_method": false}, "notes_on_the_results": {"notes": ["The plasma frequency is 0.51 eV in the ab plane and 0.18 along c, with a root mean square of 0.43.", "The resistivity times λ is 66.9 × 10⁻¹⁶ Ω m² in the ab plane and 409 along c, with a harmonic mean of 92.8.", "The mean plasma frequency is 0.01 eV for the majority spin and 0.43 eV for the minority spin, which add in squares. In these sums the two spins have 0.00 and 1.04 states per eV and atom. With one relaxation time, the current's spin polarisation is 100%, in favour of the minority spin.", "A plasma frequency under 0.2 eV may be mostly the k-mesh's noise.", "The remaining notes are on the crystal's structure and ground state.", "The magnetic order is undecided, since the lowest states are too close to rank with confidence.", "The ground state's Fermi level lies less than 0.1 eV below a gap of about 5.9 eV, with 1 hole between them for every 14 atoms. The crystal's carriers and moments are those of holes in its anions' p bands. A functional without exact exchange spreads such holes too far, and so can a hybrid on the same symmetric structure. A real crystal would probably trap them, on single anions or in bonds between two, and not be a magnetic metal."]}, "run_times": {"this_property": ["r²SCAN single point with band energies, 5 runs (14 atoms, 500 k-points, spin-polarised): from 33 s (bands at 125 k-points) to 1.7 min (bands at 320 k-points) on 16 vCPUs (Intel Xeon), summing to 5.2 min.", "BoltzTraP2, band interpolation and Boltzmann transport, 3 runs (14 atoms, 8 bands): from 5 s (125 irreducible k-points) to 8 s (376 irreducible k-points) on 4 vCPUs (AMD EPYC), summing to 19 s.", "Together these used 85 vCPU-minutes."]}}